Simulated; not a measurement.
{"formula": "SbI3", "space_group": "R-3", "property": "refractive index and optical absorption", "method": {"name": "r²SCAN+rVV10 by independent particles, moved to HSE06's gap, without excitons, local fields, phonons or spin–orbit coupling", "program": "dft", "known_error": "In our tests on 54 crystals with direct gaps over 1.2 eV, it missed the refractive index measured below the gap by 3% on average, while Abbe numbers were about a quarter too high, and absorption near the edge was often only half the measured."}, "notes": ["Local fields would lower the index and the absorption most for light polarised perpendicular to its layers. In our tests on four layered semiconductors, that index less the one within the layers was 0.2 to 0.6 too high, so a large birefringence may be half the real one, and a small one many times too small or of the wrong sign. If p, d or f levels of Sb and I form a band edge, spin–orbit coupling mixes them, which can brighten a weak or forbidden transition, though not one that parity forbids.", "The onsets share the error of HSE06's gap. In our tests on 31 oxides and halides of Zn, Cd, Ga, In, Ge, Sn or Sb, HSE06's gap was nearly always narrower than the measured one, by 0.55 eV on average.", "Coordinates of k are in the reciprocal axes of the conventional cell.", "The remaining notes are on the crystal's structure and ground state.", "The gap of a halide in r²SCAN+rVV10 is typically 25 to 35% too narrow, by our tests.", "With spin–orbit coupling a gap in r²SCAN+rVV10 is usually too narrow, so it needn't be nearer the real one than the gap without."], "caution": "Some of these results are doubtful; see the notes after them.", "structure": {"cell": {"a": 7.424, "c": 20.703}, "sites": [["Sb", "6c", 0, 0, 0.1683], ["I", "18f", 0.0058, 0.3366, 0.919]], "relaxed_in": "r²SCAN+rVV10", "starting_structure": "a measured one from the Crystallography Open Database"}, "values": {"refractive_index_at_long_wavelengths": 2.8, "electronic_permittivity": 7.83, "refractive_index_at_589_nm": 3.29, "refractive_index_at_589_nm_by_polarisation": {"across c": 3.36, "along c": 3.16}, "birefringence_at_long_wavelengths": 0.079, "birefringence_at_589_nm": 0.2, "abbe_number": null, "onset_of_direct_absorption_at_1_per_μm_eV": 2.62, "onset_above_band_gap_eV": 0.01, "onset_of_direct_absorption_at_10_per_μm_eV": 2.68, "direct_absorption_at_589_nm_per_μm": 0, "efficiency_of_an_ideal_solar_cell_0.5_μm_thick_by_direct_absorption_percent": 10.2}, "measured": ["Measured: electronic permittivity 5.3 (in the basal plane).", "Measured: electronic permittivity 4.4 (along c).", "Measured: refractive index 2.78 (at 589 nm, 298 K).", "Measured: refractive index 2.78 (at 671 nm, in the basal plane).", "Measured: refractive index 2.36 (at 671 nm, along c).", "Measured: refractive index 2.78 (at 670.8 nm, in the basal plane, 298 K).", "Measured: refractive index 2.36 (at 589 nm, along c, 298 K).", "Measured: size of the birefringence 0.46 (single crystal, at 700 nm, 295 K, uniaxial negative)."], "ground_state": {"method": "r²SCAN+rVV10", "program": "dft", "energy_above_hull_meV_per_atom": 0, "magnetic_order": "none"}, "notes_on_the_results": {"notes": ["Every transition is moved up by 0.35 eV, which makes the least direct gap 2.62 eV, as in HSE06. That is also its band gap.", "The transition across r²SCAN+rVV10's least direct gap, at a point near k = (0, 0, 1.2), is weak: its Kane energy 2|p|²/m is 0.77 eV, as a mean over polarisations (0.00 across c and 2.3 along c). The first transition at that point whose mean Kane energy is 1 eV or more lies 0.23 eV higher. But absorption is strong just above that gap, so the transition across the least direct gap doesn't describe the edge.", "The polarisations' onsets lie close together: their spread, from where one reaches 1 per μm to where all do, is 0.01 eV.", "Up to 10 eV, the mean ε₂, smoothed, has peaks of 13 at 2.9 eV, 13 at 3.6 eV, 17 at 4.3 eV and 5.6 at 9.2 eV.", "The mean index rises by 0.7877 from 656 to 486 nm, for an Abbe number of 2.9, which doesn't count, since the crystal absorbs at or near those wavelengths.", "Sunlight (AM1.5G) offers 4.9 mA/cm² above the band gap of 2.61 eV, of which a film 500 nm thick on a mirror, with no reflection at its front, absorbs 4.8. With only the radiative loss of a perfect absorber with that gap, a film's efficiency would be 10.2%.", "Spin–orbit coupling, which is left out, narrows the least direct gap by 0.35 eV, and may move the onsets by as much. A solar cell's efficiency could be far from this one."]}, "run_times": {"this_property": ["HSE06 single point with band energies (8 atoms, 3×3×3 k-mesh, bands at 8 k-points): 30 s on 16 vCPUs (AMD EPYC).", "r²SCAN+rVV10 single point with independent-particle optics, 2 runs (8 atoms, 4×4×4 k-mesh): 30 s (1 k-point for the optics, 19 empty bands) and 10 min (55 empty bands) on 4 vCPUs (AMD EPYC).", "Together these used 52 vCPU-minutes."]}}